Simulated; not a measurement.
{"formula": "CuFeSe2", "space_group": "P-42m", "property": "relaxed structure and ground state", "method": {"name": "r²SCAN", "program": "dft", "in_general": "The crystal is relaxed with density functional theory in a plane-wave PAW code, using r²SCAN, a meta-GGA functional, with spin. DFT starts from a learned potential's guess (PET-MAD or PET-OMat) where that lies near the starting structure, and from the starting structure too where the guess goes far. A few collinear magnetic orders are tried wherever a moment survives, and the relaxation keeps the starting symmetry unless such an order lowers it. All this is at 0 K, for perfectly ordered crystals, without zero-point energy, spin–orbit coupling, a Hubbard U or long-range dispersion forces.", "caveats": ["X-rays barely tell Cu from Fe. Here Fe is on two sites in equal numbers, as Mössbauer spectra show. The structure was published in P-42c, but lies within 0.1 Å of one in P-42m with half the cell."]}, "values": {"volume_Å3_per_atom": 21.46, "density_g_per_cm3": 5.36, "formation_energy_eV_per_atom": -0.389, "cohesive_energy_eV_per_atom": 3.79, "band_gap_eV": 0.58, "least_direct_gap_eV": 0.86, "magnetic_order": "antiferromagnetic", "net_spin_moment_μB_per_formula_unit": 0.0, "largest_atomic_spin_moment_μB": 3.29}, "structure": {"cell": {"a": 5.54, "c": 5.595}, "sites": [["Cu", "2e", 0.5, 0, 0], ["Fe", "1a", 0, 0, 0], ["Fe", "1c", 0, 0, 0.5], ["Se", "4n", 0.2474, 0.2474, 0.2536]], "relaxed_in": "r²SCAN", "starting_structure": "a guess, made by exchanging Cu and Fe in an entry of the Crystallography Open Database", "before_relaxation": {"space_group": "P-42c", "cell": {"a": 5.53, "c": 11.049}, "sites": [["Fe", "2a", 0, 0, 0.25], ["Fe", "2e", 0, 0, 0], ["Cu", "4m", 0, 0.5, 0.0001], ["Se", "8n", 0.2487, 0.2597, 0.1254]]}}, "notes_on_the_results": {"notes": ["Relaxed CuFeSe₂: space group P-42m, 8 atoms in the primitive cell, 21.46 Å³ per atom, 5.36 g/cm³", "The crystal began in space group P-42c with 16 atoms in the primitive cell, and ended within 0.03 Å of this higher symmetry.", "Neighbours: Cu has 4 Se at 2.42 Å and 2 Fe at 2.77 Å [CuSe₄ tetrahedron]. Fe1 has 4 Se at 2.40 Å, 4 Cu at 2.77 Å and 2 Fe at 2.80 Å [FeSe₄ tetrahedron]. Fe2 has 4 Se at 2.38 Å and 2 Fe at 2.80 Å [FeSe₄ tetrahedron]. Se has 2 Fe at 2.38 and 2.40 Å and 2 Cu at 2.42 Å. The shortest Cu–Cu distance is 3.92 Å.", "DFT ends in this structure both from the starting structure and from a learned potential's guess.", "Formation energy: −0.389 eV per atom, from fcc Cu (space group Fm-3m), ferromagnetic bcc Fe (space group Im-3m) and trigonal Se (space group P3_121).", "Magnetism: antiferromagnetic, with no net moment. Spins are opposed in all of the Fe1–Fe2 pairs at 2.80 Å. The spins form alternating (102) layers, 2.5 Å apart. The moments within atomic spheres, whose radii are about 0.4 of each atom's shortest bond and so grow with it, are Fe2 ±3.29; Fe1 ±3.18; Cu ±0.05 and 0.00 μB.", "This is the lowest state found from 16 collinear starts. On the structure relaxed from parallel spins, rougher runs with fewer k-points give the states these energies in meV per Fe, by the share of pairs that are opposed: this order (all of Fe1–Fe2 at 2.71 Å, none of Fe2–Fe2 at 5.43 Å and half at 5.57 Å), −344; all of Fe1–Fe2 at 2.71 Å, none of Fe2–Fe2 at 5.43 Å and none at 5.57 Å, −341; all of Fe1–Fe2 at 2.71 Å, none of Fe2–Fe2 at 5.43 Å and all at 5.57 Å, −340; parallel, 0. With each relaxed and with the full k-points, this state lies 374 meV per Fe below parallel spins. The list leaves out further states, from −167 up. In the list, the state at 0 is a metal.", "Band gap (r²SCAN): 0.58 eV, indirect. The least direct gap is 0.86 eV. That is in the zone of the magnetic cell, which is twice as large as the crystal's primitive cell and folds its bands."]}, "run_times": {"this_calculation": ["The learned potential PET-OMat, first guess at the structure, which DFT may not use (16 atoms): 8 s on 4 vCPUs (Intel Xeon).", "r²SCAN single point, 13 runs (16 atoms): from 13 s (100 k-points, light settings) to 89 s (128 k-points, spin-polarised, light settings) on 4 vCPUs (AMD EPYC), summing to 6.7 min.", "r²SCAN single point, 12 runs (spin-polarised): from 25 s (16 atoms, 144 k-points) to 1.7 min (16 atoms, 100 k-points, light settings) on 16 vCPUs, summing to 11 min.", "r²SCAN relaxation, 7 runs: from 17 s (16 atoms, 75 k-points, spin-polarised, 4 steps) to 4.0 min (32 atoms, 32 k-points, spin-polarised, 6 steps) on 16 vCPUs, summing to 8.9 min.", "r²SCAN single point with band energies, 2 runs (16 atoms, 144 k-points, spin-polarised): 29 s (bands at 29 k-points) and 75 s (bands at 86 k-points) on 16 vCPUs (AMD EPYC).", "Together these used 6.2 vCPU-hours."]}}